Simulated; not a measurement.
{"step": "C2H2* → 2 CH*", "covered_by": "O*, 4 in the cell, or 3.9 a nm²", "face": "Ru(0001)", "about": "Part of a network of reactions for the thermal atomic layer deposition of Ru on itself. The slab was cut from the crystal at rev-vdW-DF2's lattice (a = 2.711, c = 4.276 Å), and is 6.4 Å thick, with its lowest 50% of atoms held. In rev-vdW-DF2's tests of this slab with Cl, CO and an adatom, a finer k-mesh than the energies' moved an energy of adsorption by up to 0.01 eV (0.5%), a wider cell (where the site was the same) by 0.01 eV (0.6%), and more held layers by 0.07 eV (3.3%), where the percentages are of those energies' mean size.", "method": "Plane-wave PAW DFT in our DFT code. rev-vdW-DF2 made the structures and vibrations, from starts that learned potentials proposed, and r²SCAN+rVV10, optB88-vdW and RPBE are single points on those structures. optB88-vdW is close kin to rev-vdW-DF2, so their agreement shows little. RPBE has no dispersion, so it binds large fragments too weakly, to the slab and to each other. A star marks what is adsorbed. Energies are electronic, with no zero-point energy unless they say so. PET-MAD ran with D3 dispersion. The slab is Ru64, with its lowest 32 atoms held, in a cell of 1.02 nm² by 22.5 Å, with a dipole correction. Its k-mesh is 2×2 shifted for structures and 3×3 shifted for energies, which are extrapolated from a Gaussian smearing of 0.2 eV. Each energy had a search for lower electronic states. rev-vdW-DF2's also tested for a magnet, and the other methods have spin only where it found one. In a bond or a structure the slab's atoms are marked (s) and the layer's (l), and z is from the slab's highest atom under the layer alone. Atoms count as bonded within 1.22 times the sum of their covalent radii plus 0.1 Å, and hollows of different stacking aren't told apart. Wavenumbers are with the slab held still, so by the reduced mass the stretch of a bond to one of its atoms is too low, by up to about half where that atom is much the lighter. The layer is held still too, so the stretch of a heavy atom's bond to one of its light atoms can be several times too low. The layer's copies are spectators, and whatever the equation names is added to them. Every structure has that same count, which stay whole on the slab but are arranged anew, and its energy is taken against the layer alone, as its own search arranged it, which needn't be the lowest way. What is added can squeeze the spectators into the rest of a small cell, which can cost more than on a wide face at this coverage. Only a metal atom that is added, bare or in a complex, may bond to spectators, and not if one of its ligands is their like. Any other bond to one counts as another species, and so as another step. Whether such a layer would form, or last at a process's temperature, isn't tested here. Each reactant and product is at its lowest found, in a cell of its own with the whole layer.", "the_layer_alone_in_rev-vdW-DF2": {"copies_by_their_bonds": {"O to 3 Ru": 4}}, "search": "The learned potential PET-MAD began 18 scans and 40 guesses with the bonds half made, tried tops in 112 further arrangements of the spectators, and refined the lowest. DFT tried 3 of its lowest paths, and a lower one may exist. Moves between sites, of the spectators too, are taken to be faster than the step.", "known_errors": ["Against 15 barriers of small molecules on Ru, Rh, Ir and NiAl, derived from measurements (three are those of functionals that match molecular beams, one of them RPBE), the mean absolute error was 0.41 eV (46% of the mean size) in rev-vdW-DF2, 0.50 (55%) in r²SCAN+rVV10, 0.35 (39%) in optB88-vdW and 0.16 (18%) in RPBE. On average rev-vdW-DF2 put the 7 from the gas 0.56 eV (77%) too low, the 5 splittings on the surface 0.29 eV (31%) too low and the 3 recombinations 0.28 eV (22%) too high. In rev-vdW-DF2, 29 differences between them of over 0.2 eV (0.87 on average) were 58% off, and 86% had the right sign. So rev-vdW-DF2 missed our pass mark (0.2 eV and 25%, with differences under 50% off and 85% right in sign). RPBE met it. Trends between faces are barely tested. No measured case had a halogen, a precursor or a large ligand, or was on Mo or a silicide.", "That check is of clean faces. Among spectators only two values were checked, water's binding among O on Ru and CO's barrier to burning among O on Rh (with 0.44 of a layer, against the measured 0.5), and the mean absolute error was 0.18 eV (20% of the mean size) in rev-vdW-DF2, 0.33 (37%) in r²SCAN+rVV10, 0.18 (21%) in optB88-vdW and 0.27 (30%) in RPBE. These are too few for a pass.", "A lower arrangement may exist. A fragment that is no step's reactant has seldom had such a start.", "Of 161 random states and tops on covered faces, a search twice as long from another seed found one lower by over 0.1 eV for 29 (18%), by 1.12 eV at most, and only a higher one for 25. It found one for 1 of the 2 that had none.", "In 14 random cases with no spin in the narrower cells, VASP's r²SCAN+rVV10 gave the saddles' heights over their two ends within 0.008 eV of this program's on average (1.0% of their mean size), and 0.04 eV at worst."], "outcome": "The top is a saddle that was converged on DFT's forces, with a negative curvature along its mode. DFT relaxations from its two sides gave the structures before and after it. Those could stop at 0.05 eV/Å, so either may be a shelf and no true minimum.", "top_above_the_reactants_eV": {"covered": {"rev-vdW-DF2": 0.89, "r²SCAN+rVV10": 0.94, "optB88-vdW": 0.87, "RPBE": 0.89, "range": "0.07 eV, 8% of their mean size (0.07 eV without RPBE)"}, "clean": {"rev-vdW-DF2": 0.8, "r²SCAN+rVV10": 0.82, "optB88-vdW": 0.78, "RPBE": 0.79}}, "top_above_the_free_molecule_eV": {"covered": {"rev-vdW-DF2": -1.81, "r²SCAN+rVV10": -1.94, "optB88-vdW": -1.6, "RPBE": -0.98, "range": "0.96 eV, 61% of their mean size (0.34 eV without RPBE)", "signs": "agree"}, "clean": {"rev-vdW-DF2": -2.42, "r²SCAN+rVV10": -2.68, "optB88-vdW": -2.23, "RPBE": -1.64}}, "top_above_the_products_eV": {"covered": {"rev-vdW-DF2": 0.86, "r²SCAN+rVV10": 0.9, "optB88-vdW": 0.86, "RPBE": 0.83, "range": "0.07 eV, 8% of their mean size (0.04 eV without RPBE)"}, "clean": {"rev-vdW-DF2": 1.22, "r²SCAN+rVV10": 1.34, "optB88-vdW": 1.23, "RPBE": 1.17}}, "reaction_energy_eV": {"covered": {"rev-vdW-DF2": 0.04, "r²SCAN+rVV10": 0.04, "optB88-vdW": 0.01, "RPBE": 0.07, "range": "0.06 eV, of values near zero (0.03 eV without RPBE)", "signs": "too near zero to tell"}, "clean": {"rev-vdW-DF2": -0.42, "r²SCAN+rVV10": -0.53, "optB88-vdW": -0.45, "RPBE": -0.38}}, "rise_of_the_top_from_the_clean_face_eV": {"rev-vdW-DF2": 0.61, "r²SCAN+rVV10": 0.74, "optB88-vdW": 0.62, "RPBE": 0.65, "range": "0.13 eV, 20% of their mean size (0.13 eV without RPBE)", "signs": "agree"}, "rates": {"about": "By transition-state theory, at kT/h over the highest in free energy of the top and the two sides, with no tunnelling, diffusion or count of equivalent paths. Where two fragments meet, a constant is per site, and is to be multiplied by both coverages. The adsorbate's atoms vibrate harmonically on a rigid slab, with imaginary modes and those under 50 cm⁻¹ raised to that, which understates the entropy of what is loosely bound. They leave out the layer's own vibrations and the entropy of its arrangements.", "°C": [200, 300, 400], "forward": {"rev-vdW-DF2_zero_point_change_to_the_top_eV": -0.05, "rev-vdW-DF2_prefactor_over_the_top_at_300_°C_per_s": "4.6e+12", "log10_rate_constant_per_s": {"rev-vdW-DF2": [3.6, 5.2, 6.3], "r²SCAN+rVV10": [3.1, 4.8, 6.0], "optB88-vdW": [3.8, 5.4, 6.5], "RPBE": [3.6, 5.2, 6.3], "range": [0.7, 0.6, 0.5], "range_without_RPBE": [0.7, 0.6, 0.5]}}, "backward": {"rev-vdW-DF2_zero_point_change_to_the_top_eV": -0.01, "rev-vdW-DF2_prefactor_over_the_top_at_300_°C_per_s": "7.8e+12", "log10_rate_constant_per_s": {"rev-vdW-DF2": [3.8, 5.4, 6.5], "r²SCAN+rVV10": [3.3, 5.0, 6.2], "optB88-vdW": [3.8, 5.4, 6.5], "RPBE": [4.1, 5.7, 6.8], "range": [0.8, 0.7, 0.6], "range_without_RPBE": [0.5, 0.4, 0.3]}}, "from_the_gas": {"about": "Of an ideal gas that is trapped at every collision, and then either leaves or takes this step, on 15 sites a nm². It assumes a free way to where the path begins, which may be a ready hole in the layer, so the real chance may be orders of magnitude lower.", "collisions_per_site_and_s_at_10_Pa": [16000.0, 14000.0, 13000.0], "log10_chance_per_collision_if_the_way_in_is_free": {"rev-vdW-DF2": [0.0, 0.0, 0.0], "r²SCAN+rVV10": [0.0, 0.0, 0.0], "optB88-vdW": [0.0, 0.0, 0.0], "RPBE": [0.0, 0.0, 0.0], "range": [0.0, 0.0, 0.0], "range_without_RPBE": [0.0, 0.0, 0.0]}}}, "in_rev-vdW-DF2": {"apart": {"C2H2*": "C to 3 Ru (×2)", "CH*": "C to 3 Ru"}, "along_the_path": {"before": {"eV_against_the_top_on_the_structures_mesh": -0.82, "parting_C1–C3_Å": 1.43, "bonded": "C to 3 Ru (×2)"}, "top": {"eV_against_the_top_on_the_structures_mesh": 0.0, "parting_C1–C3_Å": 2.28, "bonded": "C to 3 Ru (×2)"}, "after": {"eV_against_the_top_on_the_structures_mesh": -0.82, "parting_C1–C3_Å": 2.78, "bonded": "C to 3 Ru (×2)"}}, "at_the_top": {"bonds_to_the_slab_Å": {"C1–Ru(s)": [1.97, 2.04, 2.1], "C3–Ru(s)": [1.9, 2.04, 2.47]}, "own_bonds_Å": {"C1–H2": 1.1, "C3–H4": 1.1}, "bader_charge_e": -0.76, "bader_charges_e": {"C1": -0.5, "H2": 0.09, "C3": -0.45, "H4": 0.1}, "work_function_eV": {"the_layer_alone": 5.46, "with_it": 5.25}, "wavenumbers_cm-1": "187i 319 416 464 585 642 675 715 801 836 3012 3030", "to_the_nearest_spectators_Å": ["C1–O(l) 2.85", "C3–O(l) 3.57", "C3–O(l) 4.14"], "structure_Å": "C1 0.00 0.00 1.30; H2 -0.08 0.07 2.40; C3 0.31 -2.25 1.40; H4 0.28 -2.24 2.50; Ru(s) -1.43 -1.03 0.15; Ru(s) 1.28 -1.02 0.09; Ru(s) -0.09 1.45 -0.03; Ru(s) -0.12 -3.34 -0.09; O(l) -2.85 -0.15 1.29; O(l) 2.62 -4.96 1.14; O(l) -2.82 -4.95 1.15"}}, "doubts": ["The barrier to getting through the layer from the gas has no estimate here, and may be what limits this step."], "run_times": ["a search for a fragment's layers with the learned potential PET-MAD (82 atoms): 707 s on 16 vCPUs (AMD EPYC).", "anneals by molecular dynamics, and relaxations with a learned potential, and not DFT (68 atoms): 100 s on one shared H100.", "relaxations with a learned potential, and not DFT (68 atoms): 1 s on one shared H100.", "rev-vdW-DF2 relaxation of a slab in our DFT code, 4 runs (68 atoms): 27 to 46 s each on 16 vCPUs (AMD EPYC).", "rev-vdW-DF2 single point on a slab in our DFT code, with a search for lower electronic states, 3 runs (68 to 72 atoms): 15 to 281 s each on 16 vCPUs (AMD EPYC).", "a search for a fragment's poses with the learned potential PET-MAD (68 atoms): 68 s on 16 vCPUs (AMD EPYC).", "a search for a step's saddles with the learned potential PET-MAD, 2 runs (68 to 72 atoms): 227 to 470 s each on 16 vCPUs (AMD EPYC, Intel Xeon).", "a search for a fragment's poses among spectators with the learned potential PET-MAD (72 atoms): 137 s on 16 vCPUs (AMD EPYC).", "rev-vdW-DF2 search for a saddle and its ends in our DFT code, with the learned potential PET-MAD choosing the steps (72 atoms): 717 s on 16 vCPUs (AMD EPYC).", "r²SCAN+rVV10 single point on a slab in our DFT code, with a search for lower electronic states, 2 runs (68 to 72 atoms): 116 to 158 s each on 16 vCPUs (AMD EPYC).", "optB88-vdW single point on a slab in our DFT code, with a search for lower electronic states, 2 runs (68 to 72 atoms): 42 to 110 s each on 16 vCPUs (AMD EPYC, Intel Xeon).", "RPBE single point on a slab in our DFT code, with a search for lower electronic states, 2 runs (68 to 72 atoms): 25 to 129 s each on 16 vCPUs (AMD EPYC, Intel Xeon).", "rev-vdW-DF2 force constants of an adsorbate by finite differences in our DFT code (72 atoms): 291 s on 16 vCPUs (AMD EPYC)."]}